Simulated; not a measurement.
{"formula": "Co2Ni5Pd4", "space_group": "C2/m", "property": "relaxed structure and formation energy", "method": {"name": "r²SCAN", "program": "dft", "known_error": "On magnetic metals in our tests, it missed measured formation enthalpies by 0.08 eV per atom and volumes by 2% on average. Its competing phases and elements may have used any of our builds. Put on one zero, their energies agreed within 0.13 meV per atom in nine of ten, but about one magnetic run in fifty ended in another state."}, "notes": ["A learned potential took the relaxation's first steps, and DFT finished it. No distortion of lower symmetry was looked for, except any that an order of spins or orbitals brings, so the crystal may be unstable against one.", "The hull is built from a list of measured and predicted phases of these elements, in the same method. Most of those were relaxed by a learned potential and then loosely by DFT, which in a few left the potential's cell as it was.", "In our tests the cohesive energies of 22 transition metals missed by 0.4 eV per atom on average, and a compound carries its elements' errors in proportion.", "The states at the Fermi level are averaged over about 0.1 eV.", "A label such as Ni1 counts that element's sites, in the structure's order.", "The formation energy is relative to ferromagnetic fcc Co (lower in r²SCAN than its usual form), ferromagnetic fcc Ni and fcc Pd (ferromagnetic in r²SCAN, unlike the real metal; the moments lower that metal by about 10 meV per Pd atom).", "Our list of phases has no other structure of this formula, so none was compared.", "r²SCAN puts the magnetic metals Cr, Fe and Co too low in energy beside many of their compounds, so one that has been made can seem unstable, most of all where that element is among its competing phases. In our tests, the formation energies of CoSb, Co₂P, Zr₂Co, HfCo₂, FeGe, FeSi and Cr₃Si lay about 0.1 to 0.2 eV per atom above measured ones, but those of Pt's alloys with Cr or Fe (CrPt₃, FePt, FePt₃ and Fe₃Pt) lay about as far below.", "r²SCAN can give a metal moments that are too large, or that the real one lacks, and can choose the wrong order."], "structure": {"cell": {"a": 13.089, "b": 3.686, "c": 5.84, "beta": 105.86}, "sites": [["Co", "4i", 0.0836, 0, 0.4486], ["Ni", "2a", 0, 0, 0], ["Ni", "4i", 0.2736, 0, 0.376], ["Ni", "4i", 0.4546, 0, 0.2923], ["Pd", "4i", 0.177, 0, 0.8901], ["Pd", "4i", 0.3709, 0, 0.8142]], "relaxed_in": "r²SCAN", "before_relaxation": {"source": "a calculated one from the Alexandria database", "space_group": "C2/m", "cell": {"a": 13.34, "b": 3.689, "c": 5.886, "beta": 105.28}, "sites": [["Co", "4i", 0.084, 0, 0.452], ["Ni", "2a", 0, 0, 0], ["Ni", "4i", 0.2738, 0, 0.3765], ["Ni", "4i", 0.455, 0, 0.2915], ["Pd", "4i", 0.1774, 0, 0.8914], ["Pd", "4i", 0.3704, 0, 0.812]]}}, "values": {"formation_energy_eV_per_atom": 0.028, "energy_above_hull_meV_per_atom": 48, "cohesive_energy_eV_per_atom": 4.44, "band_gap_eV": 0.0, "states_at_fermi_level_per_eV_per_atom": 0.9, "unenhanced_sommerfeld_coefficient_mJ_per_K2_per_mol_of_atoms": 2.12, "density_g_per_cm3": 10.26, "volume_Å3_per_atom": 12.32, "magnetic_order": "ferromagnetic", "kind_of_order_is_decided_in_this_method": true, "net_moment_μB_per_formula_unit": 9.13, "dimensions_of_bonding": 3, "is_polar": false, "nearest_neighbours_Å": {"Ni–Ni": 2.39, "Co–Co": 2.42, "Co–Pd": 2.53, "Ni–Pd": 2.53}, "neighbours": {"Co": "1 Co at 2.42 Å, 8 Ni at 2.50 to 2.64 Å and 3 Pd (1 at 2.53 and 2 at 2.57 Å) [cuboctahedron]", "Ni1": "6 Pd (4 at 2.54 and 2 at 2.57 Å), 2 Co at 2.55 Å and 4 Ni at 2.69 Å [cuboctahedron]", "Ni2": "3 Ni (2 at 2.52 and 1 at 2.55 Å), 6 Pd at 2.53 to 2.77 Å and 3 Co (2 at 2.63 and 1 at 2.64 Å) [cuboctahedron]", "Ni3": "4 Ni (1 at 2.39, 1 at 2.55 and 2 at 2.69 Å), 4 Co (2 at 2.50 and 2 at 2.52 Å) and 4 Pd (1 at 2.53, 2 at 2.55 and 1 at 2.71 Å) [cuboctahedron]", "Pd1": "1 Co at 2.53 Å, 6 Ni at 2.55 to 2.77 Å and 5 Pd (1 at 2.69 and 4 at 2.71 Å) [cuboctahedron]", "Pd2": "7 Ni at 2.53 to 2.71 Å, 2 Co at 2.57 Å and 3 Pd (1 at 2.69 and 2 at 2.71 Å) [cuboctahedron]"}, "lowest_mixture_of_other_formulas": [{"formula": "NiPd3", "space_group": "P4/mmm", "share_of_atoms": 0.485, "formation_energy_eV_per_atom": -0.023, "structure_is_by_analogy": true}, {"formula": "CoNi", "space_group": "Pmma", "share_of_atoms": 0.32, "formation_energy_eV_per_atom": -0.024, "structure_is_from": "our own calculations"}, {"formula": "CoNi8", "space_group": "I4/mmm", "share_of_atoms": 0.195, "formation_energy_eV_per_atom": -0.007, "structure_is_from": "Alexandria"}], "energy_above_that_mixture_meV_per_atom": 48}, "run_times": {"relaxation_and_ground_state": ["The learned potential PET-OMat, first guess at the structure, which DFT may not use (11 atoms): 17 s on 4 vCPUs (Intel Xeon).", "r²SCAN single point, 2 runs (11 atoms): 30 s (360 k-points, light settings) and 36 s (80 k-points, spin-polarised) on 4 vCPUs (Intel Xeon).", "r²SCAN single point, 43 runs (spin-polarised): from 11 s (11 atoms, 360 k-points, light settings) to 3.0 min (22 atoms, 240 k-points, light settings) on 16 vCPUs, summing to 35 min.", "r²SCAN relaxation, 4 runs (spin-polarised): from 45 s (22 atoms, 144 k-points, 6 steps) to 87 s (22 atoms, 160 k-points, 5 steps) on 16 vCPUs, summing to 3.9 min.", "r²SCAN single point with band energies, 2 runs (11 atoms, 756 k-points, spin-polarised): 74 s (bands at 231 k-points) and 2.2 min (bands at 232 k-points) on 16 vCPUs (Intel Xeon).", "Together these used 11 vCPU-hours."]}}